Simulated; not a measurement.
{"formula": "Y4IrInGe4", "space_group": "C2/m", "property": "relaxed structure and formation energy", "method": {"name": "r²SCAN", "program": "dft", "known_error": "On alloys and other crystals with few anions or none in our tests, it missed measured formation enthalpies by 0.05 eV per atom and volumes by 1.5% on average. Its competing phases and elements may have used any of our builds. Put on one zero, their energies agreed within 0.13 meV per atom in nine of ten, but about one magnetic run in fifty ended in another state."}, "notes": ["A learned potential took the relaxation's first steps, and DFT finished it. No distortion of lower symmetry was looked for, except any that an order of spins or orbitals brings, so the crystal may be unstable against one.", "The values with spin–orbit coupling rest on a further run, with no atom moved. All the others leave it out.", "The hull is built from a list of measured and predicted phases of these elements, in the same method. Most of those were relaxed by a learned potential and then loosely by DFT, which in a few left the potential's cell as it was.", "In our tests the cohesive energies of 22 transition metals missed by 0.4 eV per atom on average, and a compound carries its elements' errors in proportion.", "The states at the Fermi level are averaged over about 0.1 eV.", "A label such as Y1 counts that element's sites, in the structure's order.", "The formation energy is relative to hcp Y (ferromagnetic in r²SCAN, unlike the real metal; the moments lower that metal by about 40 meV per Y atom), fcc Ir, tetragonal In and diamond Ge.", "Our list of phases has no other structure of this formula, so none was compared."], "structure": {"cell": {"a": 20.257, "b": 4.258, "c": 10.3, "beta": 104.82}, "sites": [["Y", "4i", 0.2784, 0, 0.1569], ["Y", "4i", 0.3719, 0, 0.5064], ["Y", "4i", 0.3725, 0, 0.8592], ["Y", "4i", 0.4576, 0, 0.2254], ["Ir", "4i", 0.241, 0, 0.607], ["In", "2a", 0, 0, 0], ["In", "2c", 0, 0, 0.5], ["Ge", "4i", 0.0623, 0, 0.2818], ["Ge", "4i", 0.1333, 0, 0.6906], ["Ge", "4i", 0.1462, 0, 0.9539], ["Ge", "4i", 0.1954, 0, 0.3514]], "relaxed_in": "r²SCAN", "before_relaxation": {"source": "a guess, made by putting other elements into another crystal's structure, and relaxing or resizing it with learned potentials", "space_group": "C2/m", "cell": {"a": 20.343, "b": 4.285, "c": 10.273, "beta": 104.78}, "sites": [["Y", "4i", 0.2782, 0, 0.1586], ["Y", "4i", 0.3714, 0, 0.507], ["Y", "4i", 0.373, 0, 0.86], ["Y", "4i", 0.4589, 0, 0.2284], ["Ir", "4i", 0.2415, 0, 0.6096], ["In", "2a", 0, 0, 0], ["In", "2c", 0, 0, 0.5], ["Ge", "4i", 0.0642, 0, 0.2836], ["Ge", "4i", 0.1337, 0, 0.6923], ["Ge", "4i", 0.1453, 0, 0.9506], ["Ge", "4i", 0.1961, 0, 0.3528]]}}, "values": {"formation_energy_eV_per_atom": -0.926, "energy_above_hull_meV_per_atom": 0, "cohesive_energy_eV_per_atom": 5.08, "band_gap_eV": 0.0, "states_at_fermi_level_per_eV_per_atom": 0.27, "unenhanced_sommerfeld_coefficient_mJ_per_K2_per_mol_of_atoms": 0.64, "density_g_per_cm3": 7.37, "volume_Å3_per_atom": 21.47, "magnetic_order": "none", "formation_energy_with_spin_orbit_eV_per_atom": -0.924, "band_gap_with_spin_orbit_eV": 0.0, "states_at_fermi_level_with_spin_orbit_per_eV_per_atom": 0.27, "dimensions_of_bonding": 3, "is_polar": false, "nearest_neighbours_Å": {"Ir–Ge": 2.47, "Ge–Ge": 2.61, "In–Ge": 2.85, "Y–Ge": 2.92}, "neighbours": {"Y1": "6 Ge at 2.93 to 3.01 Å, 2 Ir at 3.33 Å and 6 Y at 3.52 to 3.79 Å", "Y2": "6 Ge (2 at 2.92, 2 at 3.09 and 2 at 3.10 Å), 3 Ir (1 at 3.08 and 2 at 3.12 Å), 2 In at 3.37 Å and 4 Y at 3.61 to 3.83 Å [1 more Ge at 3.52 Å]", "Y3": "6 Ge (2 at 2.96, 2 at 3.06 and 2 at 3.10 Å), 1 Ir at 3.21 Å, 2 In at 3.38 Å and 5 Y at 3.63 to 3.76 Å", "Y4": "6 Ge (2 at 2.96, 2 at 3.08 and 2 at 3.22 Å), 4 In (2 at 3.42 and 2 at 3.47 Å) and 5 Y at 3.52 to 3.83 Å", "Ir": "4 Ge (2 at 2.47, 1 at 2.54 and 1 at 2.56 Å), 6 Y at 3.08 to 3.33 Å and 2 Ir at 3.15 Å", "In1": "4 Ge (2 at 2.85 and 2 at 3.12 Å) and 8 Y (4 at 3.38 and 4 at 3.42 Å)", "In2": "4 Ge (2 at 2.85 and 2 at 2.90 Å) and 8 Y (4 at 3.37 and 4 at 3.47 Å)", "Ge1": "1 Ge at 2.61 Å, 2 In at 2.85 Å and 6 Y (2 at 2.96, 2 at 3.06 and 2 at 3.10 Å)", "Ge2": "1 Ir at 2.54 Å, 1 Ge at 2.66 Å, 1 In at 2.90 Å and 6 Y (2 at 2.92, 2 at 2.96 and 2 at 3.08 Å)", "Ge3": "1 Ge at 2.66 Å, 7 Y at 2.95 to 3.22 Å and 1 In at 3.12 Å", "Ge4": "3 Ir (2 at 2.47 and 1 at 2.56 Å), 1 Ge at 2.61 Å and 5 Y (1 at 2.93, 2 at 3.09 and 2 at 3.10 Å) [1 more Y at 3.52 Å]"}, "lowest_mixture_of_other_formulas": [{"formula": "YGe", "space_group": "Cmcm", "share_of_atoms": 0.4, "formation_energy_eV_per_atom": -0.977, "structure_is_from": "the Materials Project"}, {"formula": "Y3IrIn3Ge2", "space_group": "P-62m", "share_of_atoms": 0.3, "formation_energy_eV_per_atom": -0.823, "structure_is_from": "Alexandria"}, {"formula": "Y2IrGe2", "space_group": "C2/m", "share_of_atoms": 0.167, "formation_energy_eV_per_atom": -1.018, "structure_is_from": "Alexandria"}, {"formula": "YIrGe2", "space_group": "Immm", "share_of_atoms": 0.133, "formation_energy_eV_per_atom": -0.875, "structure_is_from": "the Materials Project"}], "energy_above_that_mixture_meV_per_atom": -2}, "notes_on_the_results": {"notes": ["The relaxed crystal is itself among the listed phases, one built by analogy with a form of Tb₄RhInGe₄.", "No lower state came from starting with parallel spins.", "It has no gap, as the valence and conduction bands overlap, by at least 0.50 eV.", "With spin–orbit coupling it has no gap, as the valence and conduction bands overlap by at least 0.49 eV. Without it there is none, as they overlap by at least 0.50 eV. The two overlaps come from different k-points, so a change in them needn't all be the coupling's."]}, "run_times": {"relaxation_and_ground_state": ["The learned potential PET-MAD, first guess at the structure, which DFT may not use (20 atoms): 12 s on 4 vCPUs (AMD EPYC).", "r²SCAN single point (20 atoms, 24 k-points, spin-polarised): 2.3 min on 4 vCPUs (Intel Xeon).", "r²SCAN single point, 4 runs (20 atoms): from 14 s (96 k-points, light settings) to 43 s (96 k-points, spin-polarised, light settings) on 16 vCPUs, summing to 1.7 min.", "r²SCAN relaxation (20 atoms, 108 k-points, 6 steps): 25 s on 16 vCPUs (AMD EPYC).", "r²SCAN single point with band energies, 3 runs (20 atoms, 108 k-points): from 26 s (bands at 35 k-points) to 42 s (bands at 168 k-points) on 16 vCPUs (Intel Xeon), summing to 99 s.", "r²SCAN single point with density of states (20 atoms, 60 k-points, 480-point k-mesh for the density of states): 45 s on 16 vCPUs (Intel Xeon).", "r²SCAN+SOC single point with density of states (20 atoms, 60 k-points, 480-point k-mesh for the density of states): 80 s on 16 vCPUs (AMD EPYC).", "r²SCAN+SOC single point with band energies (20 atoms, 60 k-points, bands at 12 k-points): 43 s on 16 vCPUs (Intel Xeon).", "Together these used 1.9 vCPU-hours."]}}